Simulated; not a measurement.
{"title": "Selective deposition: a molecule's loss from a full layer of nPrCOOH [butanoic acid] on bare Cu(111), by H₂ [hydrogen]", "notation": "A star marks what is bound to the surface. Where an atom or a bond is called the face's, it may be the layer's.", "scope": "Only a few sorts of loss were searched, and “the by-product” is whatever leaves the layer. The co-reactant has to react within the layer. Any that splits elsewhere on the metal and diffuses in is left out. No other isomer of what leaves was searched.", "series": [{"series": "Selective deposition: a molecule's loss from a layer of nPrCOOH [butanoic acid] on each surface, by H₂ [hydrogen]", "what_changes": "the surface"}, {"series": "Selective deposition: a molecule's loss from a layer of each inhibitor on bare Cu(111), by H₂ [hydrogen]", "what_changes": "the inhibitor"}, {"series": "Selective deposition: a molecule's loss from a layer of nPrCOOH [butanoic acid] on bare Cu(111), by each co-reactant", "what_changes": "the co-reactant"}], "method": {"slab": "The slab was cut from the bulk crystal, with 4 atomic layers. The lowest 2 are held at the bulk's places. Its pattern was then repeated in a wider cell. It carries a layer of C₄H₇O₂ from nPrCOOH, held by O–Cu bonds (nPrCOOH → C₄H₇O₂* + ½ H₂), with 9 in the cell, or 6.1 per nm². Learned potentials proposed that packing, and it's full by our own criterion. For each sort of loss up to three molecules were tried, from the half that the potential finds better held (or the nearest pairs, for a disulfide), and the easiest is given. A weaker one may go sooner, and the last ones later. For this record DFT relaxed all but the 54 held atoms of the slab's 225 (Cu₁₀₈C₃₆H₆₃O₁₈), in a periodic cell of 13.08 by 13.08 Å at 120° (1.48 nm²) that is 30 Å high.", "dft": "Plane-wave PAW DFT, with a cutoff of 540 eV (around which the plane waves fade out), a 2×2 mesh of k-points shifted from Γ by 0.5 and 0.5 of a step, Gaussian smearing of 0.2 eV and a dipole correction. Each gas is one molecule in a box, at the same cutoff. Structures were converged on r²SCAN+rVV10's own forces, to 0.03 eV/Å unless a doubt says otherwise, by our optimiser, in which a learned potential only chooses the next point. Each energy is then a single point with a search for lower electronic states, magnetic ones included. The values in optB88-vdW, rev-vdW-DF2 and RPBE are such single points on r²SCAN+rVV10's structures, and not those methods' own minima or saddles. RPBE has no dispersion term, so can put a state that dispersion binds, as it does a large adsorbed molecule, far too high.", "search_for_poses": "The bound state is the lowest unreacted one that the searches for reactions met, so only places near the reacting sites were tried.", "search_for_reactions": "The sorts of reaction were chosen by rule, from the molecule's groups and the face's sites. Each was searched with the potential PET-MAD (PET-MAD-S 1.6, learned from r²SCAN without spin), with D3(BJ) added, from many docked starts at a few sites of each kind, by climbing from half-made bonds and by driving them. DFT followed the likeliest paths of the likeliest sorts, going by their tops and by how firmly their products are held. A product is its own path's, and a lower one may lie at another site. A saddle has a negative curvature in DFT, and was followed down on both sides. No barrier was searched for between the gas, the bound state and a path's own start. A lower path, or another reaction altogether, may exist.", "warnings": "The optimiser's points go through the program's interface for dynamics, which can warn of a trajectory's energy whenever the search jumps to an unrelated structure. A real change of electronic state at a given structure shows against its single point, and is then listed as a doubt.", "states": "All of these are r²SCAN+rVV10's, unless a key names another method. An atom's number is its place in the cell, and a bonded neighbour is any atom within about 1.3 times the sum of the covalent radii, which at a saddle can be a mere contact. Energies count from the surface before the step, with any arriving gas far away. An imaginary wavenumber is from DFT's curvature along a direction that the optimiser's model gave, so its size is a lower limit. Where a molecule has no bound empty level, its LUMO is a state of its box. A d band's centre is taken from 10 eV below the Fermi level to 5 eV above. The dipole is the whole cell's, and is positive where its positive end is on top. Lists of vibrations hold the other atoms still, and so can give a smaller imaginary one. Positions are those of the molecule and the atoms that hold it, with the vacuum along +z."}, "known_errors": ["This method's transition states missed our check against measurements: r²SCAN+rVV10 put 18 of 19, mostly of small molecules on silicon and metals, lower against the gas than experiments do, and was off by 0.38 eV on average (76% of their mean size, or 3.7 decades in a rate at 250 °C), and rev-vdW-DF2 by 0.30 eV (59%). A second check judged r²SCAN+rVV10's mean errors by pass marks that we fixed beforehand. Its measurements are mostly of small molecules, and its desorptions mostly of weakly bound ones, near 200 K. The 55 free-energy barriers to desorption from metals were 22% off, mostly too high, which passes, but is no better than guessing one value for all (rev-vdW-DF2 was 30% off, mostly too low, and misses). Without Au and Ag r²SCAN+rVV10's error is 32%, which would miss. The 31 on bare oxides and graphite were 18% off, which passes (rev-vdW-DF2 was 29% off, and misses). The 20 prefactors of desorption were 1.5 decades off, mostly too high, which only just passes, but is no better than guessing one value for all. The 16 free-energy barriers to a first reaction on metals were 26% off, mostly too low, which misses (rev-vdW-DF2 was 26% off, mostly too low, and misses). The 14 free-energy barriers to a layer's decomposition on metals were 51% off, mostly too high, which misses, and is no better than guessing one value for all (rev-vdW-DF2 was 50% off, and misses). The worst was four times too high, in a perfect layer that left its fragments no free site, and 3 more layers gave no value. The 10 chances that a precursor reacts at a collision were 4.2 decades off, too high in 8, which misses, and is no better than guessing one value for all (rev-vdW-DF2 was 4.0 decades off, too high in 8, and misses). About half of those references are our estimates from the dose that saturates a face, whereas the calculation is for its best site. The 12 chances that H₂ or CH₄ reacts at a collision with a metal were 1.6 decades off, too high in 12, which passes (rev-vdW-DF2 was 1.0 decades off, too high in 10, and passes). The 43 full layers' densities were 27% off, which misses. On metals the outcome was right for 42 of 43 molecules that react on heating, and 18 of 27 that leave whole, which misses. Another 5 of its slowest cases hadn't ended. No rate was checked for a precursor of Mo, Ru or Hf, on a native oxide, or for any precursor on a layer.", "Outside the rates, energies are electronic ones, extrapolated to no smearing, with no zero-point, thermal or entropy terms and no spin–orbit coupling. They hold for this slab and coverage, and the slab's size wasn't varied for this case.", "The layer is one small, perfect patch, and its neighbours' rearranging adds noise to every energy. A molecule beside a gap, a step or an earlier loss may go much sooner. One that has made further bonds to the face or to its neighbours, which this layer leaves out, may go much later.", "These are calculated steps on ideal slabs, and no forecast of whether or where a film grows, even where the methods agree. A rule that we built on such steps called 22 of 50 published cases of selective deposition rightly (44%), where always saying “no selectivity” gets 25."], "binding": {"value": {"quantity": "adsorption energy, which is negative where it binds. With its sign turned it's the barrier to desorption, if none lies in the way of adsorption"}, "held_by": "no bond or hydrogen bond, going by distances", "shortest_distances_Å": {"its H to the face's Cu": 1.9}, "its_most_stretched_bond": "H–H, by 4%", "states": {"the surface alone": {"bonded_neighbours_Å": {"Cu107": "9 Cu at 2.42 to 2.53"}, "bader_charges_e": {"Cu107": 0.08}, "work_function_eV": 3.56, "d_band_centres_from_the_fermi_level_eV": {"Cu107": -2.63}, "dipole_e_Å": 1.12}, "the free molecule": {"bonded_neighbours_Å": {"H226": "H227 0.74", "H227": "H226 0.74"}, "bader_charges_e": {"H226": 0.0, "H227": 0.0}, "homo_lumo_gap_eV": {"r²SCAN+rVV10": 10.91}}, "the bound molecule": {"bonded_neighbours_Å": {"Cu107": "9 Cu at 2.48 to 2.56", "H226": "H227 0.77", "H227": "H226 0.77"}, "bader_charges_e": {"Cu107": 0.11, "H226": 0.01, "H227": 0.03, "sum over the atoms from the gas": 0.04}, "work_function_eV": 3.53, "dipole_e_Å": 1.15}}, "vibrations": {"method": "r²SCAN+rVV10, harmonic, with imaginary wavenumbers written as negative", "moving_atoms": "H2O2", "zero_point_energy_less_the_reactants_eV": 0.14, "wavenumbers_per_cm": [3948, 990, 979, 858, 523, 514, 501, 483, 444, 407, 282, 253]}, "positions_Å": "Cu107 5.06 6.26 12.16; H226 5.40 6.41 14.02; H227 4.72 6.06 14.03"}, "reactions": [{"sort": "the group's replacement by the co-reactant", "equation": "C₄H₇O₂* + H₂ → nPrCOOH + H*", "reacting_bonds": {"where_the_path's_search_began": "at a Cu atom bonded to nine Cu and one O, for the first molecule that was tried", "bonds_to_form": ["H227–O140"], "bonds_to_break": ["H226–H227"], "pairs_that_the_search_drew_together": ["H226–Cu97"], "bonds_free_to_break_or_stay": ["O139–Cu98", "O140–Cu97"]}, "outcome": "One saddle was found on the path.", "values": [{"quantity": "barrier, from the bound molecule to the highest saddle"}, {"quantity": "energy of the highest saddle, from the reactants apart", "eV": {"optB88-vdW": 0.67, "rev-vdW-DF2": 0.62, "RPBE": 0.8}}, {"quantity": "reaction energy with all the products on the surface, from the reactants apart", "eV": {"r²SCAN+rVV10": -0.09, "optB88-vdW": -0.03, "rev-vdW-DF2": -0.1, "RPBE": -0.1}, "agreement": "The slab's 3 methods with dispersion agree on the sign, and span 0.07 eV, about a value near zero. RPBE, without dispersion, has the same sign as r²SCAN+rVV10."}, {"quantity": "reaction energy with the by-product in the gas, from the reactants apart", "eV": {"r²SCAN+rVV10": 0.55, "optB88-vdW": 0.5, "rev-vdW-DF2": 0.18, "RPBE": -1.88}, "agreement": "The slab's 3 methods with dispersion agree on the sign, and span 0.37 eV, or 67% of r²SCAN+rVV10's value. RPBE, without dispersion, has the opposite sign to r²SCAN+rVV10."}, {"quantity": "desorption energy of the by-product, which includes the surface's relaxation afterwards, with no barrier searched for"}], "states": [{"state": "the path's start", "is": "a minimum", "energy_eV": 0.04, "lengths_Å": {"H227–O140": 2.34, "H226–H227": 0.77, "H226–Cu97": 1.94, "O139–Cu98": 1.94, "O140–Cu97": 3.08}, "other_bonds_since_the_reactants": "Cu93–O140 formed, and Cu82–O152 parted"}, {"state": "the saddle", "is": "a saddle", "lengths_Å": {"H227–O140": 1.33, "H226–H227": 0.96, "H226–Cu97": 1.62, "O139–Cu98": 2.01}, "angles_deg": {"H226–H227–O140": 162, "Cu97–O140–H227": 25}, "imaginary_wavenumber_per_cm": 731, "bonded_neighbours_Å": {"Cu97": "H226 1.62, 9 Cu at 2.46 to 2.55", "Cu98": "O139 2.01, 9 Cu at 2.47 to 2.62", "O139": "C138 1.25, Cu98 2.01", "O140": "C138 1.28", "H226": "H227 0.96, Cu97 1.62", "H227": "H226 0.96"}, "bader_charges_e": {"Cu97": 0.1, "Cu98": 0.23, "O139": -1.22, "O140": -1.21, "H226": -0.26, "H227": 0.35}, "work_function_eV": 3.59, "dipole_e_Å": 1.1, "other_bonds_since_the_reactants": "Cu96–O166 parted"}, {"state": "the path's end", "is": "a minimum", "energy_eV": -0.09, "lengths_Å": {"H227–O140": 0.99, "H226–H227": 2.42, "H226–Cu97": 1.68, "O139–Cu98": 2.17, "O140–Cu97": 3.17}, "bonded_neighbours_Å": {"Cu97": "H226 1.68, 9 Cu at 2.44 to 2.51", "Cu98": "O139 2.17, 9 Cu at 2.46 to 2.62", "O139": "C138 1.22, Cu98 2.17", "O140": "H227 0.99, C138 1.32", "H226": "Cu97 1.68, Cu101 1.73, Cu96 1.76", "H227": "O140 0.99"}, "bader_charges_e": {"Cu97": 0.04, "Cu98": 0.19, "O139": -1.23, "O140": -1.18, "H226": -0.29, "H227": 0.58}, "work_function_eV": 3.46, "dipole_e_Å": 1.21, "other_bonds_since_the_reactants": "Cu96–H226 and Cu101–H226 formed, and Cu91–O218 and Cu96–O166 parted"}, {"state": "the surface after the step", "is": "a minimum", "lengths_Å": {"H226–Cu97": 1.7}, "bonded_neighbours_Å": {"Cu97": "H226 1.70, 9 Cu at 2.47 to 2.54", "Cu98": "9 Cu at 2.43 to 2.52", "H226": "Cu97 1.70, Cu101 1.72, Cu96 1.74"}, "bader_charges_e": {"Cu97": 0.13, "Cu98": 0.01, "H226": -0.29}, "work_function_eV": 3.75, "dipole_e_Å": 0.98, "other_bonds_since_the_reactants": "Cu93–O191, Cu96–H226 and Cu101–H226 formed, and Cu89–O191, Cu91–O218 and Cu96–O166 parted"}, {"state": "the leaving gas", "is": "a molecule of C₄H₈O₂", "lengths_Å": {"H227–O140": 0.97}, "bonded_neighbours_Å": {"O139": "C138 1.20", "O140": "H227 0.97, C138 1.36", "H227": "O140 0.97"}, "bader_charges_e": {"O139": -1.23, "O140": -1.15, "H227": 0.59}, "homo_lumo_gap_eV": {"r²SCAN+rVV10": 6.03}}], "vibrations_at_its_top": {"method": "r²SCAN+rVV10, harmonic, with imaginary wavenumbers written as negative", "moving_atoms": "C4H9O2", "zero_point_energy_less_the_reactants_eV": 0.06, "wavenumbers_per_cm": [3118, 3089, 3076, 3072, 3067, 3032, 3006, 1744, 1573, 1498, 1489, 1480, 1445, 1428, 1395, 1364, 1332, 1317, 1271, 1245, 1138, 1129, 1094, 1055, 946, 894, 879, 840, 746, 680, 580, 513, 423, 362, 277, 253, 202, 167, 158, 135, 122, 104, 85, 72, -734]}, "positions_Å": {"the saddle": "Cu97 7.22 -0.04 12.08; Cu98 9.40 1.25 12.28; C135 8.17 1.07 19.01; C136 7.71 1.00 17.56; C137 8.83 1.33 16.59; C138 8.47 1.32 15.12; O139 9.39 1.48 14.28; O140 7.23 1.14 14.84; H141 7.36 0.83 19.69; H142 8.98 0.36 19.20; H143 8.55 2.06 19.26; H144 6.88 1.69 17.41; H145 7.31 0.02 17.33; H146 9.26 2.31 16.82; H147 9.66 0.63 16.71; H226 6.82 -0.66 13.52; H227 7.03 0.18 13.93", "the surface after the step": "Cu96 5.12 -1.26 12.09; Cu97 7.27 -0.03 12.12; Cu98 9.43 1.24 12.03; Cu101 7.25 -2.50 12.13; H226 6.55 -1.24 13.08"}}], "run_times": ["r²SCAN+rVV10 relaxation, with the learned potential PET-MAD choosing the steps, 5 runs (213 to 227 atoms): 209 to 1,025 s each on 16 vCPUs (AMD EPYC, Intel Xeon).", "r²SCAN+rVV10 single point, with a search for lower electronic states, 8 runs (213 to 227 atoms): 1,858 to 8,233 s each on 16 vCPUs (AMD EPYC, Intel Xeon).", "r²SCAN+rVV10 relaxation of a molecule in the DFT code, with the learned potential PET-MAD choosing the steps, 2 runs (2 to 14 atoms): 13 to 77 s each on 8 vCPUs (AMD EPYC, Intel Xeon).", "r²SCAN+rVV10 single point of a molecule in the DFT code, with a search for lower electronic states, 2 runs (2 to 14 atoms): 18 to 74 s each on 8 vCPUs (AMD EPYC, Intel Xeon).", "search for the step's paths with the learned potential PET-MAD and D3(BJ) (227 atoms): 6,403 s on 32 vCPUs (Intel Xeon).", "r²SCAN+rVV10 search for saddles and their ends in the DFT code, with the learned potential PET-MAD choosing the steps (227 atoms): 13,608 s on 16 vCPUs (Intel Xeon).", "anneals by molecular dynamics, and relaxations with a learned potential, and not DFT (213 atoms): 40 s on one shared H100.", "rev-vdW-DF2 single point of a molecule in the DFT code, with a search for lower electronic states, 2 runs (2 to 14 atoms): 10 to 26 s each on 8 vCPUs (AMD EPYC).", "optB88-vdW single point of a molecule in the DFT code, with a search for lower electronic states, 2 runs (2 to 14 atoms): 10 to 26 s each on 8 vCPUs (AMD EPYC).", "RPBE single point of a molecule in the DFT code, with a search for lower electronic states, 2 runs (2 to 14 atoms): 6 to 52 s each on 8 vCPUs (AMD EPYC, Intel Xeon).", "rev-vdW-DF2 single point, with a search for lower electronic states (225 atoms): 709 s on 16 vCPUs (AMD EPYC).", "optB88-vdW single point, with a search for lower electronic states (225 atoms): 891 s on 16 vCPUs (AMD EPYC).", "RPBE single point, with a search for lower electronic states (225 atoms): 1,800 s on 16 vCPUs (Intel Xeon).", "rev-vdW-DF2 single points on 4 structures in the DFT code, with a search for lower electronic states (227 atoms): 3,961 s on 16 vCPUs (AMD EPYC).", "optB88-vdW single points on 4 structures in the DFT code, with a search for lower electronic states (227 atoms): 11,104 s on 16 vCPUs (Intel Xeon).", "RPBE single points on 4 structures in the DFT code, with a search for lower electronic states (227 atoms): 9,003 s on 16 vCPUs (Intel Xeon).", "r²SCAN+rVV10 force constants by finite differences in the DFT code, 8 runs (213 to 227 atoms): 1,131 to 11,331 s each on 16 vCPUs (AMD EPYC, Intel Xeon).", "r²SCAN+rVV10 force constants by finite differences in the DFT code, 2 runs (2 to 14 atoms): 25 to 599 s each on 8 vCPUs (AMD EPYC, Intel Xeon)."]}